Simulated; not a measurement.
{"formula": "BaPtV2O8", "space_group": "P-3", "property": "effective masses", "method": {"name": "r²SCAN without spin–orbit coupling or phonons, as the bare bands' conductivity masses, averaged over each edge's carriers at 300 K", "program": "The DFT code and BoltzTraP2 26.3.1"}, "notes": ["A carrier's mass is the harmonic mean over directions.", "The distance to the next band is the least at one k-point, among the states within 0.1 eV of the edge.", "Spin–orbit coupling on its heavy atoms can change the masses markedly.", "Coordinates of k are in the reciprocal axes of the conventional cell.", "The remaining notes are on the crystal's structure and ground state.", "In our tests on thirteen oxides of pentavalent V, the gap in r²SCAN was from 13% narrower than the measured one to 30% wider, and more often wider.", "With spin–orbit coupling a gap in r²SCAN is usually too narrow, so it needn't be nearer the real one than the gap without."], "caution": "Some of these results are doubtful; see the notes after them.", "structure": {"cell": {"a": 5.182, "c": 7.446}, "sites": [["Ba", "1a", 0, 0, 0], ["Pt", "1b", 0, 0, 0.5], ["V", "2d", "1/3", "2/3", 0.2747], ["O", "2d", "1/3", "2/3", 0.0525], ["O", "6g", 0.0439, 0.3184, 0.3352]], "relaxed_in": "r²SCAN", "starting_structure": "a calculated one from the Alexandria database"}, "values": {"electron_mass_mₑ": 4.1, "electron_masses_by_direction_mₑ": {"in the ab plane": 2.9, "along c": 30}, "electron_density_of_states_mass_mₑ": 12, "effective_density_of_conduction_states_at_300_K_per_cm3": 1e+21, "conduction_bottom_at": "near k = (0.34, −0.13, 0.23)", "distance_to_the_next_conduction_band_eV": 0.06, "hole_mass_mₑ": 5.3, "hole_masses_by_direction_mₑ": {"in the ab plane": 9.3, "along c": 2.8}, "hole_density_of_states_mass_mₑ": 12, "effective_density_of_valence_states_at_300_K_per_cm3": 1.1e+21, "valence_top_at": "near k = (0.51, −0.35, 0.4)", "distance_to_the_next_valence_band_eV": 0.03}, "ground_state": {"method": "r²SCAN", "program": "dft", "energy_above_hull_meV_per_atom": 12, "magnetic_order": "none"}, "notes_on_the_results": {"on_the_method": {"known_error": "We have no test on bands as narrow as its electrons' and holes', whose masses depend strongly on the functional, and whose real carriers often hop as small polarons."}}, "run_times": {"this_property": ["r²SCAN single point with band energies, 2 runs (12 atoms, 48 k-points): 6 s (bands at 2 k-points) and 18 s (bands at 68 k-points) on 4 vCPUs (AMD EPYC).", "r²SCAN single point with band energies, 3 runs (12 atoms, 48 k-points): from 15 s (bands at 320 k-points) to 17 s (bands at 269 k-points) on 16 vCPUs (AMD EPYC), summing to 48 s.", "BoltzTraP2, band interpolation and Boltzmann transport (12 atoms, 5 bands, 297 irreducible k-points): 6 s on 4 vCPUs (AMD EPYC).", "Together these used 15 vCPU-minutes."]}}